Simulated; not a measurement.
{"formula": "Y2Cl3", "space_group": "C2/m", "property": "phonon spectrum", "method": {"name": "harmonic phonons by finite displacements in r²SCAN+rVV10", "program": "The DFT code for the forces and phonopy 4.13 for the interpolation, with our own scripts for the force constants and sums", "known_error": "In our tests of r²SCAN on insulators without moments, the highest optical frequency at Γ, without any longitudinal shift, was typically 1.3% from the measured one (91 crystals) and the entropy at 298 K 1.2% (62), with nine in ten within about 6 and 4%, but one soft polar mode was 30% too low."}, "notes": ["The force constants are from frozen waves at 6 distinct wavevectors, on a superlattice that is at least 7 Å across.", "The LO–TO splitting is from Born charges and ε∞ found by perturbation theory with r²SCAN.", "The optical frequencies at Γ are without the shift of the longitudinal modes.", "On a superlattice under 10 Å across the displacements may be off by 5% or more, since it has few of the long waves on which they rest.", "The sums over the modes are given whether or not the crystal survives to each temperature, and leave out anharmonicity and thermal expansion.", "An instability between the calculated wavevectors could be missed, as could a weak one to a uniform strain.", "The Debye temperature is that of a Debye spectrum with the same mean frequency, and can lie far from the usual one, which rests on the sound waves.", "The dispersion's lines are in the reciprocal axes of the conventional cell, and run from Γ up to the wave that doubles the primitive cell. A point with * is interpolated, which is least sure for the lowest branches, and can make a real mode imaginary. At ζ = 0 the longitudinal modes have their shift for that direction. On a superlattice under 10 Å across, a low mode with * can be off by half or more, as one was in our test of HfVGe.", "Wavevectors q are in the reciprocal axes of the conventional cell."], "caution": "The crystal's structure or ground state is in some doubt; see the notes after the results.", "values": {"has_imaginary_modes": false, "highest_frequency_cm-1": 279, "optical_frequencies_at_gamma_cm-1": [88, 95, 96, 97, 105, 110, 132, 132, 144, 158, 159, 170, 170, 174, 186, 189, 201, 203, 210, 215, 221, 230, 235, 239, 248, 257, 267], "highest_longitudinal_frequency_at_gamma_cm-1": 269, "frequencies_at_zone_boundary_cm-1": {"q = (0, 0, 1/2)": [31, 37, 61, 69, 73, 93, 98, 111, 115, 124, 141, 146, 154, 161, 168, 168, 171, 181, 198, 203, 215, 215, 220, 227, 230, 232, 246, 259, 260, 269], "q = (1, 0, 1/2)": [42, 45, 61, 67, 77, 95, 100, 105, 110, 130, 132, 145, 155, 158, 170, 171, 179, 181, 197, 202, 203, 204, 214, 225, 229, 240, 245, 247, 264, 277], "q = (1, 0, 0)": [42, 57, 64, 64, 77, 85, 92, 117, 118, 123, 140, 146, 150, 159, 167, 171, 171, 182, 198, 202, 204, 208, 214, 224, 234, 236, 244, 252, 270, 278], "q = (1/2, 1/2, 0)": [73, 91, 99, 105, 107, 108, 118, 136, 142, 143, 152, 157, 160, 167, 175, 175, 185, 189, 197, 201, 207, 208, 209, 214, 221, 234, 239, 241, 252, 261], "q = (1/2, 1/2, 1/2)": [74, 91, 94, 103, 109, 114, 117, 137, 141, 141, 154, 158, 161, 163, 173, 177, 181, 194, 198, 201, 204, 207, 212, 214, 222, 234, 240, 241, 251, 261]}, "dispersion_cm-1": {"(ζ, 0, 0)": {"ζ = 0": [0, 0, 0, 88, 95, 96, 97, 109, 110, 132, 135, 144, 158, 159, 170, 170, 174, 186, 196, 201, 203, 215, 215, 230, 234, 235, 248, 248, 267, 267], "ζ = 1/2*": [30, 35, 53, 73, 73, 90, 110, 112, 114, 119, 141, 145, 155, 160, 168, 170, 173, 186, 196, 204, 205, 210, 215, 225, 231, 235, 246, 256, 267, 272], "ζ = 1": [42, 57, 64, 64, 77, 85, 92, 117, 118, 123, 140, 146, 150, 159, 167, 171, 171, 182, 198, 202, 204, 208, 214, 224, 234, 236, 244, 252, 270, 278]}, "(0, ζ, 0)": {"ζ = 0": [0, 0, 0, 88, 95, 96, 97, 105, 110, 132, 132, 154, 158, 159, 170, 172, 174, 186, 189, 201, 210, 215, 216, 221, 230, 235, 239, 248, 257, 267], "ζ = 1/2*": [74, 91, 97, 103, 106, 111, 120, 137, 140, 144, 152, 158, 159, 164, 177, 177, 181, 192, 198, 198, 205, 207, 213, 216, 220, 234, 240, 242, 253, 260], "ζ = 1": [42, 57, 64, 64, 77, 85, 92, 117, 118, 123, 140, 146, 150, 159, 167, 171, 171, 182, 198, 202, 204, 208, 214, 224, 234, 236, 244, 252, 270, 278]}, "(0, 0, ζ)": {"ζ = 0": [0, 0, 0, 88, 95, 96, 97, 105, 110, 132, 135, 144, 158, 159, 170, 170, 177, 186, 199, 201, 203, 215, 217, 229, 230, 235, 248, 257, 261, 267], "ζ = 1/4*": [20, 22, 43, 77, 78, 93, 107, 112, 115, 121, 139, 145, 157, 160, 169, 169, 175, 181, 197, 203, 213, 215, 217, 227, 231, 233, 247, 259, 260, 268], "ζ = 1/2": [31, 37, 61, 69, 73, 93, 98, 111, 115, 124, 141, 146, 154, 161, 168, 168, 171, 181, 198, 203, 215, 215, 220, 227, 230, 232, 246, 259, 260, 269]}}, "density_of_states": {"bin_width_cm-1": 20, "percent_of_modes": [0, 1, 3, 4, 7, 10, 7, 11, 11, 10, 13, 11, 7, 3]}, "mean_frequency_cm-1": 167, "mean_frequency_by_element_cm-1": {"Y": 145, "Cl": 182}, "debye_temperature_of_the_mean_frequency_K": 321, "widest_gap_cm-1": 0, "zero_point_energy_meV_per_atom": 31.1, "vibrational_free_energy_meV_per_atom": {"50 K": 31, "100 K": 27, "200 K": 9, "298 K": -20, "600 K": -153, "1000 K": -388}, "vibrational_entropy_J_per_K_mol_atoms": {"50 K": 3.0, "100 K": 10.6, "200 K": 23.9, "298 K": 33.0, "600 K": 49.9, "1000 K": 62.5}, "isochoric_heat_capacity_J_per_K_mol_atoms": {"50 K": 6.5, "100 K": 15.7, "200 K": 21.9, "298 K": 23.5, "600 K": 24.6, "1000 K": 24.8}, "isochoric_specific_heat_at_298_K_J_per_g_K": 0.413, "mean_on_site_force_constant_N_per_m": {"Y": 129, "Cl": 75}, "rms_displacement_along_one_axis_at_298_K_Å": {"Y": 0.093, "Cl": 0.107}, "rms_displacement_along_one_axis_at_0_K_Å": {"Y": 0.041, "Cl": 0.055}, "rms_displacement_by_axis_at_298_K_Å": {"Y": {"a": 0.101, "b": 0.087, "c": 0.098}, "Cl": {"a": 0.106, "b": 0.113, "c": 0.105}}}, "structure": {"cell": {"a": 15.031, "b": 3.829, "c": 10.038, "beta": 117.7}, "sites": [["Y", "4i", 0.0894, 0, 0.4481], ["Y", "4i", 0.3629, 0, 0.2067], ["Cl", "4i", 0.1581, 0, 0.0111], ["Cl", "4i", 0.2701, 0, 0.3824], ["Cl", "4i", 0.4508, 0, 0.7684]], "relaxed_in": "r²SCAN+rVV10", "starting_structure": "a calculated one from the Materials Project"}, "ground_state": {"method": "r²SCAN+rVV10", "program": "dft", "energy_above_hull_meV_per_atom": 0, "magnetic_order": "none"}, "notes_on_the_results": {"notes": ["The zone's boundary is listed only where a wave doubles the cell. The softest mode there has 64% of its kinetic energy on Y and 36% on Cl, and moves the atoms mostly along b.", "The spectrum has no gap wider than 6 cm⁻¹.", "The remaining notes are on the crystal's structure and ground state.", "At its size, the gap in r²SCAN+rVV10 is typically 20 to 40% too narrow, by our tests, and can be under half the real one."]}, "run_times": {"this_property": ["r²SCAN+rVV10 single point, 83 runs: from 12 s (10 atoms, 256 k-points) to 46 s (20 atoms, 128 k-points) on 16 vCPUs, summing to 44 min.", "r²SCAN DFPT permittivity and Born charges with their ground state (10 atoms, 96 k-points, further k-points of its own for the field's response): 16 s on 16 vCPUs (AMD EPYC).", "phonopy, phonon spectrum and thermal properties from given force constants (10 atoms): 4 s on 4 vCPUs (AMD EPYC).", "phonopy, phonon density of states from given force constants (10 atoms): 3 s on 4 vCPUs (AMD EPYC).", "phonopy, phonon dispersion from given force constants (10 atoms): 2 s on 4 vCPUs (AMD EPYC).", "Together these used 12 vCPU-hours."]}}